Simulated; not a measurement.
{"formula": "PbCuIrO5", "space_group": "C2/m", "property": "relaxed structure and formation energy", "method": {"name": "r²SCAN+U (U = 3 eV on Cu)", "program": "dft", "known_error": "On oxides, oxysalts and halides of mono- and divalent Cu in our tests, each left out of the fit of its elements' energies, it missed measured formation enthalpies by 0.02 eV per atom on average. Its competing phases and elements may have used any of our builds. Put on one zero, their energies agreed within 0.13 meV per atom in nine of ten, but about one magnetic run in fifty ended in another state."}, "notes": ["DFT took every step of the relaxation. No distortion of lower symmetry was looked for, except any that an order of spins or orbitals brings, so the crystal may be unstable against one.", "The hull is built from a list of measured and predicted phases of these elements, in the same method. Most of those were relaxed by a learned potential and then loosely by DFT, which in a few left the potential's cell as it was.", "The energies of the metals with a U, and of O₂, F₂ and Cl₂, each have a shift that is fitted to measured formation enthalpies.", "The states at the Fermi level are averaged over about 0.1 eV.", "A label such as Ir1 counts that element's sites, in the structure's order.", "The formation energy is relative to fcc Pb, Cu's fitted energy, fcc Ir and O₂'s fitted energy.", "Our list of phases has no other structure of this formula, so none was compared.", "r²SCAN+U can choose the wrong magnetic order, or give one to a crystal that really has none.", "With a U, an order of the d orbitals can distort a crystal far more than it really does."], "caution": "Some of these results are doubtful; see the notes after them.", "structure": {"cell": {"a": 6.303, "b": 10.503, "c": 6.151, "beta": 111.29}, "sites": [["Pb", "4g", 0, 0.3316, 0], ["Cu", "4h", 0, 0.1429, 0.5], ["Ir", "2a", 0, 1, 0], ["Ir", "2d", 0, 0.5, 0.5], ["O", "4i", 0.3277, 1, 0.164], ["O", "8j", 0.0751, 0.1431, 0.8321], ["O", "8j", 0.1724, 0.3712, 0.4218]], "relaxed_in": "r²SCAN+U (U = 3 eV on Cu)", "before_relaxation": {"source": "a calculated one from the Alexandria database", "space_group": "C2/c", "cell": {"a": 7.03, "b": 9.414, "c": 7.366, "beta": 117.08}, "sites": [["Pb", "4e", 0, 0.3233, 0.25], ["Cu", "4e", 0, 0.6876, 0.25], ["Ir", "4a", 0, 0, 0], ["O", "4e", 0, 0.0699, 0.25], ["O", "8f", 0.0949, 0.1989, 0.5905], ["O", "8f", 0.2056, 0.4551, 0.8997]]}}, "values": {"formation_energy_eV_per_atom": -1.007, "energy_above_hull_meV_per_atom": 18, "band_gap_eV": 0.0, "states_at_fermi_level_per_eV_per_atom": 0.16, "unenhanced_sommerfeld_coefficient_mJ_per_K2_per_mol_of_atoms": 0.38, "density_g_per_cm3": 9.51, "volume_Å3_per_atom": 11.86, "magnetic_order": "ferromagnetic", "kind_of_order_is_decided_in_this_method": false, "net_moment_μB_per_formula_unit": 0.92, "formation_energy_with_spin_orbit_eV_per_atom": -0.984, "band_gap_with_spin_orbit_eV": 0.0, "states_at_fermi_level_with_spin_orbit_per_eV_per_atom": 0.21, "dimensions_of_bonding": 3, "is_polar": false, "nearest_neighbours_Å": {"Ir–O": 1.9, "Cu–O": 1.92, "Pb–O": 2.36}, "neighbours": {"Pb": "8 O at 2.36 to 2.51 Å [distorted PbO₈ cube]", "Cu": "6 O (2 at 1.92, 2 at 1.95 and 2 at 2.75 Å) [CuO₄ square, angles 85 to 95°]", "Ir1": "6 O (2 at 1.94 and 4 at 1.98 Å) [IrO₆ octahedron, angles 81 to 99°]", "Ir2": "6 O (4 at 1.90 and 2 at 1.95 Å) [IrO₆ octahedron, angles 83 to 97°]", "O1": "2 Ir at 1.94 and 1.95 Å (129° apart) and 2 Pb at 2.47 Å", "O2": "1 Cu at 1.92 Å, 1 Ir at 1.98 Å (Cu–O–Ir 123°) and 2 Pb at 2.36 and 2.51 Å", "O3": "1 Ir at 1.90 Å, 2 Cu at 1.95 and 2.75 Å and 1 Pb at 2.46 Å"}, "shortest_distances_of_other_pairs_Å": {"Cu–Cu": 3.0, "Cu–Ir": 3.42, "Pb–Ir": 3.48, "Ir–Ir": 3.51, "Pb–Cu": 3.52, "Pb–Pb": 3.54}, "lowest_mixture_of_other_formulas": [{"formula": "Pb2Ir2O7", "space_group": "Fd-3m", "share_of_atoms": 0.688, "formation_energy_eV_per_atom": -1.196, "structure_is_from": "the Materials Project"}, {"formula": "CuO", "space_group": "C2/c", "share_of_atoms": 0.25, "formation_energy_eV_per_atom": -0.813, "structure_is_from": "the Materials Project"}, {"formula": "O2", "share_of_atoms": 0.062}], "energy_above_that_mixture_meV_per_atom": 18}, "notes_on_the_results": {"notes": ["The values with spin–orbit coupling rest on a further run, with no atom moved and the spins started along c. All the others leave it out. In our tests on four compounds of Pb, formation energies lay 0.12 eV per atom below measured enthalpies on average without the coupling, and 0.03 below with it. The coupling's change in the states at the Fermi level is only rough, above all near a band's edge, since its tetrahedra aren't corrected for the bands' curvature.", "The crystal's relaxation began in space group C2/c with 16 atoms in the primitive cell, and didn't keep that symmetry.", "Through its 8 O, Pb shares edges with 3 Pb, 4 Cu and 5 Ir. Through its 6 O, Cu shares edges with 4 Pb, 2 Cu and 1 Ir, and corners with 4 Ir. Through its 6 O, Ir1 shares edges with 6 Pb, and corners with 4 Cu and 2 Ir (Ir–O–Ir 129°). Through its 6 O, Ir2 shares edges with 4 Pb and 2 Cu, and corners with 4 Cu and 2 Ir (Ir–O–Ir 129°).", "Started from a learned potential's guess instead, DFT relaxes the crystal into another form, which isn't clearly lower.", "The magnetic order is undecided, since the lowest states are too close to rank with confidence.", "Occupations of the d shells' natural orbitals, out of 1 for each spin, with U = 3 eV on Cu: Cu, majority 0.99 × 3, 0.98, 0.96 and minority 0.99 × 3, 0.97, 0.43.", "The electrons with a U may settle in several states, and this is the lowest that a search found in this cell. The orbitals with a U have less symmetry than the starting structure, and the atoms were free to follow.", "It has no gap, as the valence and conduction bands overlap, by at least 0.25 eV.", "With spin–orbit coupling it has no gap, as the valence and conduction bands, of both spins together, overlap by at least 0.26 eV. Without it there is none, as they overlap by at least 0.25 eV. The two overlaps come from different k-points, so a change in them needn't all be the coupling's.", "The crystal comes out as a metal with its U, which suits insulators: a U favours moments, and an order of charges or orbitals that would open a gap can be missed."]}, "run_times": {"relaxation_and_ground_state": ["The learned potential PET-MAD, first guess at the structure, which DFT may not use (16 atoms): 12 s on 4 vCPUs (Intel Xeon).", "r²SCAN+U single point, 10 runs (16 atoms): from 8 s (3×3×3 k-mesh, spin-polarised, light settings) to 21 s (45 k-points, spin-polarised) on 4 vCPUs, summing to 1.9 min.", "r²SCAN+U single point, 91 runs: from 5 s (16 atoms, 180 k-points, light settings) to 60 s (64 atoms, 72 k-points, spin-polarised, light settings) on 16 vCPUs, summing to 26 min.", "r²SCAN+U search for the lowest filling of the orbitals, 6 runs (16 atoms, 18 k-points, spin-polarised, light settings): 12 s to 3.9 min each on 4 vCPUs, summing to 5.8 min.", "r²SCAN+U relaxation, 27 runs (spin-polarised): from 8 s (16 atoms, 80 k-points, 2 steps) to 92 s (16 atoms, 180 k-points, 21 steps) on 16 vCPUs, summing to 19 min.", "r²SCAN+U single point, 6 runs (spin-polarised, light settings): from 17 s (16 atoms, 160 k-points) to 2.6 min (32 atoms, 90 k-points) on 16 vCPUs (AMD EPYC), summing to 5.9 min.", "r²SCAN+U single point, 10 runs (spin-polarised): from 9 s (16 atoms, 144 k-points, light settings) to 2.3 min (32 atoms, 256 k-points) on 16 vCPUs (Intel Xeon), summing to 8.4 min.", "r²SCAN+U relaxation (32 atoms, 108 k-points, spin-polarised, 7 steps): 2.8 min on 16 vCPUs (Intel Xeon).", "r²SCAN+U single point with band energies, 3 runs (16 atoms, 448 k-points, spin-polarised): from 26 s (bands at 17 k-points) to 41 s (bands at 660 k-points) on 16 vCPUs (AMD EPYC), summing to 95 s.", "r²SCAN+U single point with density of states (16 atoms, 100 k-points, 800-point k-mesh for the density of states, spin-polarised): 19 s on 16 vCPUs (AMD EPYC).", "r²SCAN+U+SOC single point with density of states (16 atoms, 100 k-points, 800-point k-mesh for the density of states): 89 s on 16 vCPUs (AMD EPYC).", "r²SCAN+U+SOC single point with band energies (16 atoms, 100 k-points, bands at 22 k-points): 26 s on 16 vCPUs (AMD EPYC).", "Together these used 18 vCPU-hours."]}}